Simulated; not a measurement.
{"formula": "NpOsSi", "space_group": "Pnma", "property": "magnetic ground state among collinear orders", "method": {"name": "r²SCAN", "program": "dft", "known_error": "On compounds of Ce, Yb and the actinides in our tests, it told rightly whether a magnet has a net moment or is an antiferromagnet in 29 of 41, and gave moments to 30 of 43 that have no magnetic order."}, "notes": ["The moments are spins alone, and a site's is that within a sphere whose radius is about 0.4 of its atom's shortest bond.", "The values with spin–orbit coupling rest on a further run, with no atom moved and the spins started along c. All the others leave it out. A small change in an actinide's spin doesn't show that the coupling matters little.", "A partly filled 5f shell has several states in r²SCAN, and a calculation can end in one that is up to 0.1 eV per atom above the lowest, with another gap and another ranking of the magnetic orders. In our tests, r²SCAN's volumes for metals with moments on uranium, plutonium or americium ran from 6% too small to 15% too large.", "The moments on neptunium are the spins alone, without the orbital moment, which opposes the spin and is usually as large or larger. The real moments on neptunium, and their order, may be quite different, and in many such metals they vanish.", "DFT can miss strong correlation in the 5f bands of neptunium, so the real states at the Fermi level may be quite different.", "r²SCAN can give a metal moments that are too large, or that the real one lacks, and can choose the wrong order."], "caution": "Some of these results are doubtful; see the notes after them.", "values": {"magnetic_order": "antiferromagnetic", "kind_of_order_is_decided_in_this_method": true, "net_moment_μB_per_formula_unit": 0.0, "site_moments_μB": {"Np": [3.23, -3.23], "Os": [0.1, -0.1, 0.01, -0.01]}, "with_spin_orbit": {"sizes_of_spin_moments_μB": {"Np": 3.0}}, "without_it_on_the_same_k_points": {"sizes_of_spin_moments_μB": {"Np": 3.23}}, "list_of_orders": [{"order": "the ground state's order (spins opposed in none of the Np–Np pairs at 3.25 Å and half at 3.75 Å)", "energy_meV_per_magnetic_atom": -5.3}, {"order": "spins opposed in half of the Np–Np pairs at 3.25 Å and all at 3.75 Å", "energy_meV_per_magnetic_atom": -0.7}, {"order": "parallel spins", "energy_meV_per_magnetic_atom": 0}, {"order": "spins opposed in half of the Np–Np pairs at 3.25 Å and half at 3.75 Å", "energy_meV_per_magnetic_atom": 3.9}, {"order": "spins opposed in all of the Np–Np pairs at 3.25 Å and all at 3.75 Å", "energy_meV_per_magnetic_atom": 4.6}]}, "structure": {"cell": {"a": 7.222, "b": 4.321, "c": 6.862}, "sites": [["Np", "4c", 0.0207, 0.25, 0.1728], ["Os", "4c", 0.3565, 0.25, 0.9294], ["Si", "4c", 0.1954, 0.25, 0.6115]], "relaxed_in": "r²SCAN", "starting_structure": "a calculated one from the Alexandria database"}, "ground_state": {"method": "r²SCAN", "program": "dft", "energy_above_hull_meV_per_atom": 0}, "notes_on_the_results": {"notes": ["By their coarse meshes of k-points, the list's energies can be several meV off.", "Spins are parallel out to 3.22 Å, and opposed in half of the Np–Np pairs at 3.76 Å and in none at 4.32 Å. The spins form (101) layers 1.7 to 3.3 Å apart, two up and two down.", "This is the lowest state found from 13 collinear starts. The list's distances and energies, per Np, are from rougher runs with fewer k-points, on the structure relaxed from parallel spins. With the two compared states relaxed and with the full k-points, this state lies 6.5 meV per Np below parallel spins. The list leaves out further states, from +5.9 up.", "In its magnetic order, a distortion strains the crystal by up to 0.3%, which is averaged out in the structure that is given."]}}